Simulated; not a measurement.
{"formula": "YMg2Au4Ga", "space_group": "R-3m", "property": "optical response and colour of a metal", "method": {"name": "r²SCAN", "program": "dft", "known_error": "In our tests on 21 metals, its reflectance near 633 nm missed the measured one by 4 percentage points in the median, but by 19 to 28 in copper, TiN and AuAl₂, and in an earlier test by 38 in VN."}, "notes": ["The spectrum is that of independent particles, without local fields or spin–orbit coupling. The free electrons' damping isn't calculated, but taken as 0.1 eV. The transitions between bands are smeared by 0.1 eV, and their lifetimes, which would smooth peaks and dips, are left out.", "A reflectance is a flat surface's at normal incidence, and the colour is that of its mirror reflection in daylight. They and ε are means over polarisations. The film is free-standing and has that mean ε, and the sunlight is AM1.5G. The sphere is far smaller than the wavelength, and a value for a range is a mean over photon energy. The dip is the lowest clear local minimum from 390 to 750 nm, and its place is only rough.", "r²SCAN puts the filled d bands of Au too high, so any transitions from them begin too low, in a true metal by some tenths of an eV.", "The lowest plasmon is taken as the first energy at which ε₁ rises through zero with an ε₂ under 2, or under 5 if that zero is sharp. The strongest peak of energy loss can lie far higher. Over 8 eV ε₁ often grazes zero, so the plasmon can be many eV wide, and another zero could have counted. Its energy hasn't been tested against measurement."], "structure": {"cell": {"a": 4.553, "c": 25.538}, "sites": [["Y", "3a", 0, 0, 0], ["Mg", "6c", 0, 0, 0.2413], ["Au", "6c", 0, 0, 0.1263], ["Au", "6c", 0, 0, 0.393], ["Ga", "3b", 0, 0, 0.5]], "relaxed_in": "r²SCAN", "starting_structure": "a calculated one from the Alexandria database"}, "values": {"unscreened_plasma_energy_of_free_electrons_eV": 5.51, "polarisation_of_plasmon_and_onset": "none, as they are those of the mean ε", "lowest_plasmon_eV": 11.78, "interband_onset_eV": null, "reflectance_percent": {"450 nm": 69, "550 nm": 66, "633 nm": 66, "650 nm": 66}, "permittivity_at_633_nm": {"ε1": -11, "ε2": 23}, "dip_in_reflectance": {"wavelength_nm": 670, "reflectance_percent": 65}, "interband_ε2": {"0.5 eV": 75, "0.75 eV": 48, "1 eV": 43, "1.25 eV": 38, "1.5 eV": 25, "2 eV": 22, "3 eV": 8.2, "5 eV": 5.5}, "plasmonic_quality_−ε1/ε2_at_633_nm": 0.49, "colour_CIELAB": {"L*": 85, "a*": 0, "b*": -2, "C*": 2}, "sunlight_absorbed_by_an_opaque_piece_percent": 29, "daylight_through_a_10_nm_film_percent": 20, "width_of_hyperbolic_range_eV": 0.0, "absorption_of_a_small_sphere_in_water_um2_per_um3": {"400 to 700 nm": 14, "700 to 1350 nm": 4.0}, "mean_interband_ε2_from_800_to_2500_nm": 44}, "ground_state": {"method": "r²SCAN", "program": "dft", "energy_above_hull_meV_per_atom": 99, "magnetic_order": "none"}, "notes_on_the_results": {"notes": ["With the transitions between bands, the lowest plasmon lies at 11.78 eV, where the mean ε₁ rises through zero and ε₂, with the free electrons' part, is 1.3.", "Up to 8 eV, the mean ε₂ of the transitions between bands has a local peak of 6.2 at 4.6 eV. It is already over 1 at 0.3 eV, the lowest energy that is looked at, so no onset is given. A clear window, in which it stays under 1 just above the plasmon, is looked for only where the plasmon lies under 5 eV.", "At 633 nm, by axis, ε is −7.4 + 23i across c and −18 + 22i along c. Depending on the polarisation, it reflects 63% across c and 73% along c, a contrast of 11 points by the unrounded values.", "The absorption of a small sphere of it in water has no strong, clear peak between 0.5 and 5 eV, but rises to 87 μm² per μm³ by 5 eV. The sphere's plasmon needs ε₁ near −3.5 and a small ε₂.", "From 4.14 eV to 4.50 eV, ε₁ is negative for one polarisation and positive for another. But to count as hyperbolic it has to be larger in size than ε₂ in both, and no such range is 0.05 eV wide. Within that stretch it comes nearest at 4.40 eV, where ε is −2.0 + 4.4i across c and 1.1 + 7.4i along c."]}, "run_times": {"this_property": ["r²SCAN single point with independent-particle optics (8 atoms, 400 k-points, 111 bands, k·p interpolation between the k-points): 73 s on 4 vCPUs (AMD EPYC)."]}}